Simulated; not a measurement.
{"formula": "Cu2HgSnTe4", "space_group": "I-42m", "property": "dilute substitutional solute", "of": {"solute": "Al"}, "method": {"name": "r²SCAN+rVV10 supercell, relaxed in a fixed cell and corrected for its strain", "program": "dft", "known_error": "In pure non-magnetic metals, plain r²SCAN missed 22 measured heats of solution by 0.13 eV on average and up to 0.5, 32 changes of volume by 0.6 Å³ and up to 3.8, with transition metals' the worst, and 18 bindings with a vacancy by 0.07 eV and up to 0.2, and all three heats at saturation were 0.3 to 0.7 eV too high; no compound was checked."}, "notes": ["One atom of Al took the place of one of Sn or Hg or Cu or Te in a supercell of 48 atoms that repeats every 11.6 Å, and the atoms were relaxed in the fixed cell. Each of four unlike sites was calculated.", "The values leave out spin–orbit coupling.", "The remaining notes are on the crystal's structure and ground state.", "r²SCAN+rVV10 puts Cu's and Ag's filled d levels too high, so such a compound's gap is typically 0.6 to 1.1 eV too narrow, and can close."], "caution": "Some of these results are doubtful; see the notes after them.", "values": {"replaces": "Sn", "heat_of_solution_from_its_element_eV": -1.3, "chemical_potential_of_the_replaced_atom_for_that_heat_from_its_element_eV": -0.5, "heat_of_solution_at_saturation_eV": 0.0, "change_of_volume_Å3_per_solute_atom": -14.8}, "structure": {"cell": {"a": 6.22, "c": 12.295}, "sites": [["Cu", "4d", 0, 0.5, 0.25], ["Hg", "2a", 0, 0, 0], ["Sn", "2b", 0, 0, 0.5], ["Te", "8i", 0.2476, 0.2476, 0.3574]], "relaxed_in": "r²SCAN+rVV10", "starting_structure": "a calculated one from the Materials Project"}, "ground_state": {"method": "r²SCAN+rVV10", "program": "dft", "energy_above_hull_meV_per_atom": 2, "magnetic_order": "none"}, "notes_on_the_results": {"notes": ["Its heat of solution on Sn is −1.30 eV, counted from fcc Al (space group Fm-3m), so dissolving it gives off heat. That is for the growth of the host that favours the solute most, with a chemical potential, counted from the element at 0 K, of −0.50 eV for Sn, in equilibrium with solid SnTe from the Materials Project and solid Sn₄Te₅ (structure by analogy). The heat would be −0.54 eV on Hg, 0.27 eV on Cu and 1.53 eV on Te, in the growth that favours each. So those differences needn't be site preferences. The Al prefers the site of Sn to that of Hg by 0.76 eV where the host is grown poorest in Sn or Hg or Cu or Te. At saturation the heat on Sn is 0.00 eV, with chemical potentials, counted from the elements at 0 K, of −1.15 eV for Al and −0.35 eV for Sn, in equilibrium with solid SnTe from the Materials Project, solid Cu₅Sn₂Te₇ from the Materials Project and solid CuAlTe₂ from the Materials Project. With little or no cost even then, it may dissolve far beyond the dilute limit, or form a compound that isn't listed.", "With the Al on Sn, relaxing moves the nearest atoms: 4 Te by 0.15 Å inwards. The Al stays on the site, and as nearest neighbours has 4 Te at 2.64 Å. By the cell's stress and the host's bulk modulus, each atom of Al would shrink the crystal by 14.8 Å³, or 50% of a mean atom's volume. For the fixed cell's strain, 0.02 eV has been taken off its energy there. This state has no moments, and no run started with one on the solute.", "On Hg the Al would change the volume by −2.7 Å³, and has 4 Te at 2.67 Å. On Te it would change the volume by −9.7 Å³, and has 2 Cu at 2.49 Å, 1 Hg at 2.55 Å and 1 Sn at 2.82 Å.", "With the Al on Cu, a check fails. It seems to shift the Fermi level of so small a supercell, which can make its energy far too high. That bears only on a much dearer site's figure.", "No site between the atoms was calculated. Each cell was relaxed again after the Al had been pushed 0.3 Å off its place, so that no symmetry could hold it. That gained no more than 0.02 eV. A lower form may still have been missed. Zero-point motion and the entropy of vibrations are left out.", "Only the neutral solute was calculated. The host's bands only touch or overlap slightly, so the real crystal may have a gap, and a charged solute may then cost less."]}, "run_times": {"this_property": ["Choice of a supercell: 3 s on 16 vCPUs (Intel Xeon).", "r²SCAN+rVV10 single point (8 atoms, 720 k-points): 59 s on 16 vCPUs (AMD EPYC).", "r²SCAN+rVV10 single point, 10 runs: from 47 s (8 atoms, 720 k-points) to 4.9 min (48 atoms, 120 k-points) on 16 vCPUs, summing to 25 min.", "r²SCAN+rVV10 relaxation in a fixed cell, 12 runs (48 atoms, 12 k-points): from 59 s (5 steps) to 1.7 min (8 steps) on 16 vCPUs (AMD EPYC), summing to 15 min.", "Together these used 11 vCPU-hours.", "Its runs, timed or not, include those on the perfect crystal, but not any shared ones behind its elements' energies and its competing phases."]}}